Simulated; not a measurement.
{"formula": "SrCu2F8", "space_group": "I-4", "property": "lattice thermal conductivity", "of": {"temperature_K": 300}, "method": {"name": "the phonons' Boltzmann equation with three-phonon, four-phonon and isotope scattering, and wave-like tunnelling between branches, on forces from r²SCAN", "program": "The DFT code, phono3py 4.13 and FourPhonon 1.3, with our own scripts for the force constants", "known_error": "In our tests near 300 K, some in PBEsol, crystals that were too anharmonic for this method or had imaginary modes came out at 0.3 to 4 times the measured value."}, "notes": ["The crystal is taken as perfectly ordered, and any mixing of its elements on one kind of site, as in a solid solution, would usually lower the conductivity, and greatly if their masses differ widely.", "An element's sites are numbered in the order in which the structure lists them.", "Wavevectors q are in the reciprocal axes of the conventional cell.", "The remaining notes are on the crystal's structure and ground state.", "In our tests on oxides and fluorides of Cu or Ag that is beyond divalent, the gap in r²SCAN was typically 45 to 65% narrower than HSE06's, which may itself be too wide."], "caution": "Some of these results are doubtful; see the notes after them.", "values": {"conductivity_W_per_m_K": null}, "structure": {"cell": {"a": 9.149, "c": 6.821}, "sites": [["Sr", "2a", 0, 0, 0], ["Sr", "2c", 0, 0.5, 0.25], ["Cu", "8g", 0.1591, 0.2168, 0.622], ["F", "8g", 0.0174, 0.8296, 0.7004], ["F", "8g", 0.0506, 0.7799, 0.2781], ["F", "8g", 0.1, 0.3878, 0.5458], ["F", "8g", 0.1647, 0.2489, 0.0295]], "relaxed_in": "r²SCAN", "starting_structure": "a guess, made by putting other elements into a known structure and scaling its cell"}, "ground_state": {"method": "r²SCAN", "program": "dft", "energy_above_hull_meV_per_atom": 50, "magnetic_order": "none"}, "notes_on_the_results": {"notes": ["The conductivity isn't settled, since at 300 K the calculated widths of its phonons are on average 8.8% of their frequencies, and we trust this perturbation theory only up to 8%. The fitted force constants give no imaginary phonon.", "The solution itself came to 0.58 W/(m K), as a mean over directions. That and the figures below may be far off, and count as no values. In our tests, crystals that were too anharmonic mostly came out at 0.4 to 0.9 times their measured conductivities, but CuI at 4 times. The force constants were fitted to the forces in 70 randomly displaced supercells, with Born charges found by perturbation theory with r²SCAN.", "By direction, the solution came to 0.61 W/(m K) in the plane of a and b, and 0.52 along c.", "The heat capacity is 2.63 MJ/(m³ K). In displacements as large as classical thermal motion's, the cubic forces are 19% of the harmonic ones. The strongest bonds set that figure, which says little of a loosely held atom. Over all the modes, most of which carry little heat, the phonons' widths are on average 8.8% of their frequencies. Four-phonon collisions make 23% of the scattering of those that carry the heat.", "Half of the heat is carried by phonons below 35 cm⁻¹, and nine tenths below 216, in a spectrum that reaches 716 and whose widest gap runs from 359 to 518. Half is carried by free paths of over 1.5 nm, in modes that hold 1.1% of the heat capacity. Half is carried by phonons that are faster than 1.4 km/s, and half by those that live longer than 1.1 ps. These medians follow whichever modes still carry the heat, so more scattering can raise them.", "By frequency, in steps of 50 cm⁻¹ from zero, the shares of the heat are 63, 17, 6, 3, 2 and 6%, with 4% above 300. By branch, counted from the lowest at each wavevector, the first 6 carry 17, 21, 27, 3, 3 and 2%, and the other 60 together 28%.", "These are the 8 modes with the largest shares of the heat on this mesh of 250 wavevectors, each with its number of equivalent wavevectors, its frequency, speed and lifetime, and their joint share: branch 3 at q = (1/5, 0, 0), ×4, 25 cm⁻¹, 3.3 km/s, 3.6 ps, 8.1%; branch 3 at q = (0, 0, 1/5), ×2, 29 cm⁻¹, 2.8 km/s, 4.5 ps, 5.3%; branch 3 at q = (1/5, 0, 1/5), ×8, 36 cm⁻¹, 2.4 km/s, 1.7 ps, 4.2%; branch 2 at q = (1/5, 0, 1/5), ×8, 21 cm⁻¹, 1.8 km/s, 2.4 ps, 3.3%; branch 2 at q = (1/5, 0, 0), ×4, 12 cm⁻¹, 1.7 km/s, 4.6 ps, 2.8%; branch 1 at q = (1/5, 0, 0), ×4, 9 cm⁻¹, 1.7 km/s, 4.6 ps, 2.8%; branch 2 at q = (1/5, 1/5, 0), ×4, 17 cm⁻¹, 1.7 km/s, 4.7 ps, 2.6%; branch 3 at q = (1/5, 1/5, 0), ×4, 35 cm⁻¹, 3.1 km/s, 1.4 ps, 2.5%. The modes nearest Γ also stand for the longer waves that the mesh misses, so their shares, and those of the lowest frequencies, depend on the mesh. The four-phonon rates are sampled at random, so the lifetime and share of a mode that is scattered mostly that way can be far off.", "It would be 11% higher without four-phonon scattering, the same with one isotope of each element, and the same by relaxation times, which treat every collision as resisting the flow. Tunnelling between modes gives 69% of it, or 0.40 W/(m K), which is left out of the shares of the heat above. Our own correction for the longest sound waves, which phono3py's mesh samples poorly, gives 5% of the conductivity. In grains of 100 nm, whose walls scatter every phonon, it is 0.57 W/(m K), or 98% as much. That includes 0.40 W/(m K) of tunnelling, which was calculated again with the walls' scattering added to the modes' widths. Of the heat in those grains, tunnelling aside, half is carried below 35 cm⁻¹ and nine tenths below 225, and the lowest three branches carry 63%. With tunnelling, the conductivity within such a grain is 0.60 W/(m K) along a, 0.60 along b and 0.51 along c. Tunnelling isn't calculated again for the mean values without four-phonon scattering and with one isotope of each element, but is held at 0.40 W/(m K).", "By the fitted force constants, the lowest optical mode at Γ is 44 cm⁻¹, with 65% of its kinetic energy on F (18% on F1 and 18% on F4) and 30% on Cu; and the lowest mode of the waves that double the cell, at q = (1/2, 1/2, 0), is 16 cm⁻¹, with 51% of its kinetic energy on F (15% on F2 and 13% on F3), 27% on Cu and 23% on Sr (13% on Sr1). Under 40 cm⁻¹ the fit can be off by tens of cm⁻¹, and can hide a weak instability. A mode can be low because its atoms are heavy, so these shares needn't show which atom is held most loosely.", "At 300 K its phonons are strongly damped. Heat then also shifts their frequencies, which is left out, and can change the value by a third or more.", "In its harmonic spectrum, by frozen waves, a mode at Γ or on the zone's boundary is too soft, beside the calculation's noise, to be sure of its frequency or that it's real."]}, "run_times": {"this_property": ["Drawing of randomly displaced supercells: 3 s on 4 vCPUs (Intel Xeon).", "r²SCAN single point, 74 runs: from 13 s (66 atoms, 2×2×2 k-mesh) to 1.9 min (110 atoms, 9 k-points) on 16 vCPUs, summing to 46 min.", "r²SCAN DFPT permittivity and Born charges with their ground state (22 atoms, 4×4×4 k-mesh, further k-points of its own for the field's response): 27 s on 16 vCPUs (Intel Xeon).", "phono3py and FourPhonon, phonon Boltzmann transport with three-phonon scattering and randomly sampled four-phonon processes, after a fit of force constants to given forces (22 atoms, 250 three-phonon q-points): 4.4 min on 16 vCPUs (AMD EPYC).", "Together these used 14 vCPU-hours."]}}